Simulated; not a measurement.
{"formula": "Zn2CoWO6", "space_group": "R3", "property": "lattice thermal conductivity", "of": {"temperature_K": 600}, "method": {"name": "the phonons' Boltzmann equation with three-phonon, four-phonon and isotope scattering but none by spins, and wave-like tunnelling between branches, on forces from r²SCAN+U", "program": "The DFT code, phono3py 4.13 and FourPhonon 1.3, with our own scripts for the force constants", "known_error": "In our tests near 300 K, some in PBEsol, crystals that were too anharmonic for this method or had imaginary modes came out at 0.3 to 4 times the measured value."}, "notes": ["The crystal is taken as perfectly ordered, and any mixing of its elements on one kind of site, as in a solid solution, would usually lower the conductivity, and greatly if their masses differ widely.", "The forces are those of the antiferromagnetic state that was calculated, at 0 K. Heat that the spins carry is left out, and so is their scattering of phonons. That scattering would lower the lattice's part, above all where the spins are disordered. In our test at 300 K, MnF₂, MnO and MnTe, and NiO and Fe₂O₃ with a U, came out at 0.7 to 1.4 times their measured conductivities, but Cr₂O₃ at 3.4 times.", "An element's sites are numbered in the order in which the structure lists them.", "Wavevectors q are in the reciprocal axes of the conventional cell.", "The values leave out spin–orbit coupling.", "The remaining notes are on the crystal's structure and ground state.", "In our tests on oxides, the gap in r²SCAN with a U missed measured ones by 0.5 eV on average, and was about as often too wide as too narrow.", "r²SCAN+U can choose the wrong magnetic order, or give one to a crystal that really has none."], "caution": "Some of these results are doubtful; see the notes after them.", "values": {"conductivity_W_per_m_K": null}, "structure": {"cell": {"a": 5.184, "c": 13.844}, "sites": [["Zn", "3a", 0, 0, 0], ["Zn", "3a", 0, 0, 0.4615], ["Co", "3a", 0, 0, 0.7104], ["W", "3a", 0, 0, 0.2123], ["O", "9b", 0.0147, 0.6451, 0.9469], ["O", "9b", 0.0493, 0.3677, 0.783]], "relaxed_in": "r²SCAN+U (U = 2.3 eV on Co and 3 eV on W)", "starting_structure": "a calculated one from the Alexandria database"}, "ground_state": {"method": "r²SCAN+U", "program": "dft", "energy_above_hull_meV_per_atom": 57, "magnetic_order": "antiferromagnetic"}, "notes_on_the_results": {"notes": ["The conductivity isn't settled, since at 600 K the calculated widths of its phonons are on average 11.0% of their frequencies, and we trust this perturbation theory only up to 8%. The fitted force constants give no imaginary phonon.", "The solution itself came to 1.66 W/(m K), as a mean over directions. That and the figures below may be far off, and count as no values. In our tests, crystals that were too anharmonic mostly came out at 0.4 to 0.9 times their measured conductivities, but CuI at 4 times. The force constants were fitted to the forces in 70 randomly displaced supercells, with Born charges found by perturbation theory with PBEsol+U, on the crystal as relaxed in that, with a U of 3.32 eV on Co and 6.2 eV on W.", "By direction, the solution came to 1.69 W/(m K) in the plane of a and b, and 1.59 along c.", "The heat capacity is 3.59 MJ/(m³ K). In displacements as large as classical thermal motion's, the cubic forces are 23% of the harmonic ones. The strongest bonds set that figure, which says little of a loosely held atom. Over all the modes, most of which carry little heat, the phonons' widths are on average 11.0% of their frequencies. Four-phonon collisions make 22% of the scattering of those that carry the heat.", "Half of the heat is carried by phonons below 60 cm⁻¹, and nine tenths below 294, in a spectrum that reaches 838 and whose widest gap runs from 750 to 814. Half is carried by free paths of over 5.8 nm, in modes that hold 0.60% of the heat capacity. Half is carried by phonons that are faster than 2.5 km/s, and half by those that live longer than 1.9 ps. These medians follow whichever modes still carry the heat, so more scattering can raise them.", "By frequency, in steps of 50 cm⁻¹ from zero, the shares of the heat are 43, 26, 9, 6, 3, 4, 4 and 1%, with 4% above 400. By branch, counted from the lowest at each wavevector, the first 6 carry 17, 30, 16, 10, 2 and 2%, and the other 24 together 23%.", "These are the 8 modes with the largest shares of the heat on this mesh of 1,089 wavevectors, each with its number of equivalent wavevectors, its frequency, speed and lifetime, and their joint share: branch 2 at q = (1/11, 0, 0), ×6, 21 cm⁻¹, 3.0 km/s, 16 ps, 5.9%; branch 1 at q = (1/11, 0, 0), ×6, 19 cm⁻¹, 2.8 km/s, 18 ps, 5.7%; branch 3 at q = (1/11, 0, 0), ×6, 41 cm⁻¹, 5.7 km/s, 3.5 ps, 4.4%; branch 2 at q = (1/11, 0, 1/3), ×6, 33 cm⁻¹, 2.9 km/s, 12 ps, 4.0%; branch 2 at q = (0, 1/11, 1/3), ×6, 33 cm⁻¹, 2.9 km/s, 8.1 ps, 2.8%; branch 1 at q = (0, 1/11, 1/3), ×6, 31 cm⁻¹, 2.9 km/s, 7.9 ps, 2.7%; branch 3 at q = (0, 0, 1/3), ×2, 46 cm⁻¹, 5.3 km/s, 4.1 ps, 2.1%; branch 2 at q = (0, 0, 1/3), ×2, 23 cm⁻¹, 2.7 km/s, 12 ps, 1.7%. The modes nearest Γ also stand for the longer waves that the mesh misses, so their shares, and those of the lowest frequencies, depend on the mesh. The four-phonon rates are sampled at random, so the lifetime and share of a mode that is scattered mostly that way can be far off.", "It would be 20% higher without four-phonon scattering, the same with one isotope of each element, and the same by relaxation times, which treat every collision as resisting the flow. Tunnelling between modes gives 47% of it, or 0.78 W/(m K), which is left out of the shares of the heat above. Our own correction for the longest sound waves, which phono3py's mesh samples poorly, gives 7% of the conductivity. In grains of 100 nm, whose walls scatter every phonon, it is 1.55 W/(m K), or 93% as much. That includes 0.78 W/(m K) of tunnelling, which was calculated again with the walls' scattering added to the modes' widths. Of the heat in those grains, tunnelling aside, half is carried below 72 cm⁻¹ and nine tenths below 308, and the lowest three branches carry 58%. With tunnelling, the conductivity within such a grain is 1.58 W/(m K) along a, 1.58 along b and 1.48 along c. Tunnelling isn't calculated again for the mean values without four-phonon scattering and with one isotope of each element, but is held at 0.78 W/(m K).", "By the fitted force constants, the lowest optical mode at Γ is 63 cm⁻¹, moving the atoms mostly along c, with 85% of its kinetic energy on Zn (83% on Zn2); and the lowest mode of the waves that double the cell, at q = (1/2, 0, 1/2), is 46 cm⁻¹, moving the atoms mostly along c, with 89% of its kinetic energy on Zn (84% on Zn2). A mode can be low because its atoms are heavy, so these shares needn't show which atom is held most loosely.", "At 600 K its phonons are strongly damped. Heat then also shifts their frequencies, which is left out, and can change the value by a third or more.", "A separate calculation of its harmonic spectrum, by frozen waves, found no imaginary mode at its own wavevectors."]}, "run_times": {"this_property": ["Drawing of randomly displaced supercells: 3 s on 4 vCPUs (AMD EPYC).", "r²SCAN+U single point, 74 runs (spin-polarised): from 13 s (60 atoms, 2×2×2 k-mesh) to 2.7 min (100 atoms, 2×2×2 k-mesh) on 16 vCPUs, summing to 81 min.", "PBEsol+U single point, 4 runs (20 atoms, spin-polarised): from 11 s (32 k-points, light settings) to 17 s (49 k-points) on 4 vCPUs (Intel Xeon), summing to 55 s.", "PBEsol+U single point (20 atoms, 196 k-points, spin-polarised): 6 s on 16 vCPUs (AMD EPYC).", "PBEsol+U search for the lowest filling of the orbitals, 2 runs (20 atoms, 16 k-points, spin-polarised, light settings): 9 to 62 s each on 4 vCPUs (Intel Xeon).", "PBEsol+U relaxation (20 atoms, 49 k-points, spin-polarised, 7 steps): 13 s on 16 vCPUs (Intel Xeon).", "PBEsol+U single point with band energies, 2 runs (20 atoms, 196 k-points, spin-polarised): 7 s (bands at 14 k-points) and 22 s (bands at 48 k-points) on 16 vCPUs.", "PBEsol+U DFPT permittivity and Born charges with their ground state (20 atoms, 81 k-points, further k-points of its own for the field's response, spin-polarised): 38 s on 16 vCPUs (AMD EPYC).", "phono3py and FourPhonon, phonon Boltzmann transport with three-phonon scattering and randomly sampled four-phonon processes, after a fit of force constants to given forces (10 atoms, 1,089 three-phonon q-points): 3.5 min on 16 vCPUs (Intel Xeon).", "Together these used 23 vCPU-hours."]}}